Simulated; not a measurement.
{"formula": "NdNi2Sb2", "space_group": "I4/mmm", "property": "electric field gradients and quadrupole couplings", "method": {"name": "r²SCAN", "program": "our DFT code", "known_error": "In our tests on 74 crystals, 83 quadrupole couplings of various elements lay typically 10% from the measured ones, and within 25% four times in five, though small ones can be far off."}, "notes": ["The gradients are for atoms at rest. Vzz is the tensor's principal value of largest size. A coupling is the size of eQVzz/h, for the isotope's tabulated quadrupole moment Q (Stone, IAEA, INDC(NDS)-0833, 2021).", "Spin–orbit coupling is left out, which can move the gradients at and beside Sb. In our tests it moved some heavy elements' by next to nothing, and Bi's in Bi₂Se₃ by over half.", "The gradient at Ni is less sure than the known error says. In our repeats of gradients over 0.3 × 10²¹ V/m² that passed our other checks, our DFT code's and VASP's sizes differed by over a quarter at 17 of 48 sites of Ni and 12 of 44 of Ir, against 4% of all others.", "In our tests on five metals of lanthanides with 4f in the core, each relaxed in both codes, our DFT code's and VASP's gradients at atoms other than the lanthanide and Pt differed by up to a quarter, and small ones and their asymmetries by more.", "Any hyperfine field from the 4f moments of Nd is left out.", "The remaining notes are on the crystal's structure and ground state.", "A real form can lie above another if it is made at high pressure or temperature. DFT can also misrank two forms, as r²SCAN puts rutile above anatase, and hcp Co above bcc.", "Nd is calculated as trivalent, with its 4f electrons held in the core, so their moment and levels are left out. Its PAW file is pslibrary's, regenerated with an added f projector that was set by agreement with VASP.", "The ground state's values with spin–orbit coupling are our DFT code's without it, plus the changes that VASP finds in r²SCAN, since our DFT code can't add it with our PAW files that hold 4f electrons in the core."], "caution": "Some of these results are doubtful; see the notes after them.", "values": {"sites": {"Nd": {"Vzz_1e21_V_per_m2": null}, "Ni": {"Vzz_1e21_V_per_m2": 0.43, "asymmetry": 0.0, "isotope": "61Ni", "quadrupole_coupling_size_MHz": 1.66, "highest_NQR_line_MHz": 0.832}, "Sb": {"Vzz_1e21_V_per_m2": 20.7, "asymmetry": 0.0, "Vzz_axis": "along c", "isotope": "121Sb", "quadrupole_coupling_size_MHz": 272, "highest_NQR_line_MHz": 81.6}}}, "structure": {"cell": {"a": 4.341, "c": 10.64}, "sites": [["Nd", "2a", 0, 0, 0], ["Ni", "4d", 0, 0.5, 0.25], ["Sb", "4e", 0, 0, 0.3637]], "relaxed_in": "r²SCAN", "starting_structure": "a calculated one from the Materials Project"}, "ground_state": {"method": "r²SCAN", "program": "our DFT code", "energy_above_hull_meV_per_atom": 43, "magnetic_order_without_4f_moments": "none"}, "notes_on_the_results": {"notes": ["In 10²¹ V/m², Vzz comes out as −1.87 (asymmetry 0.00) at Nd. That isn't given as a value, since the 4f electrons are frozen as a round shell, which leaves out their own gradient.", "By Löwdin's projections, Sb's p orbital along the axis of Vzz holds 1.09 electrons, and the two across it 1.30 each on average. These counts move charge from anions to cations, so they compare only between sites with like neighbours, and to about 0.03 electron. In our tests such counts followed large changes of a gradient, but not always those of about 10%.", "At Ni, a coarser mesh of k-points may change the gradient by up to a quarter, or by 0.04 × 10²¹ V/m² where it is small.", "The remaining notes are on the crystal's structure and ground state.", "The crystal lies 43 meV per atom above another structure of this formula, one from the Materials Project in space group P4/nmm."]}, "run_times": {"this_property": ["Our DFT code, r²SCAN single point with electric field gradients, 2 runs (5 atoms): 21 s (1,944 k-points) and 36 s (4,000 k-points) on 4 vCPUs (AMD EPYC).", "Our DFT code, r²SCAN single point (5 atoms, 864 k-points): 16 s on 4 vCPUs (AMD EPYC).", "Together these used 4.9 vCPU-minutes."]}}